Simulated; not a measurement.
{"material": "amorphous SiO₂/largely crystalline HfO₂ with an oxide layer of 75% W and 25% Na", "family": "dipole layers between amorphous silica and largely crystalline hafnia", "design": {"dopant": "W", "codopant": "Na", "share": 25}, "added_cations_1e14_per_cm2": {"Na": 1.81, "W": 5.44}, "method": "Learned potentials made this structure. NEP89 quenched the two films, and PET-MAD relaxed them, and then, with every mass set to 25 u, melted the middle of the stack at 5000 K, held it at 3200 K for 4.5 ps, cooled it to 1400 K in 9 ps and then to 100 K, and relaxed it. r²SCAN at 500 eV (PAW, Γ point, dipole correction) then relaxed it for up to 12 steps, towards 0.12 eV/Å. Atoms tagged 0 stayed where the potentials put them, and those tagged 2 moved as one body. The undoped stacks' and crystalline oxides' values were calculated beforehand in the DFT code, with the same PAW files. A threshold shift is the vacuum step of a blank, which is the same stack with a layer of HfO₂, less this stack's.", "check_against_measurements": "This method missed its check: for six elements, differences between mean shifts were 0.32 V off, where 0.25 was allowed and predicting no change gives 0.44. That supports a large change's direction, and not its size. The other quantities are unchecked. No measured shift was compared for Na. No measured shift was compared for W.", "limits": "There is no silicon channel, gate metal or fixed charge, and the layer was put at the interface by hand. The potentials have no explicit long-range electrostatics. PET-MAD's energies favour large dipoles more than r²SCAN's do, so it probably exaggerates differences between layers. The slab's free faces can set its gap. The melt's height is fixed by an assumed volume for each oxide, which the added thickness mostly repeats.", "note": "This is one small glass. Its step scatters from glass to glass by 0.6 to 1.2 V, depending on the layer, so only the mean of many is a prediction. A state's shares are as the DFT code divides it among the atoms, and another division would give other shares.", "zero_of_the_shifts": "The blank only adds HfO₂ to HfO₂, which should shift nothing, yet its vacuum step lies 0.26 ± 0.05 V from that of the stack with no layer, for an unknown cause. So the zero of these shifts is unsure by about that much, and those from the blank were mostly more negative than the measured ones.", "threshold_shift_of_all_cells_V": {"mean": -0.614, "standard_error": 0.08, "cells": 126, "mean_from_the_stack_with_no_layer": -0.355}, "r2SCAN": {"vacuum_step_hafnia_less_silica_eV": -1.74, "slab_gap_eV": 2.376, "highest_filled_state_shares": {"Si": 0.05, "O": 0.93, "Hf": 0.0, "Na": 0.02, "W": 0.0}, "lowest_empty_state_shares": {"Si": 0.01, "O": 0.39, "Hf": 0.03, "Na": 0.0, "W": 0.58}, "threshold_shift_V": -0.565, "largest_force_left_eV_per_angstrom": 0.109, "dopants": {"Na": {"effective_coordination_number": 3.19, "oxygen_bond_angstrom": 2.372, "share_of_its_oxygens_on_Si": 1.0, "share_of_its_oxygens_on_Hf": 0.0}, "W": {"effective_coordination_number": 4.36, "oxygen_bond_angstrom": 1.829, "share_of_its_oxygens_on_Si": 0.07, "share_of_its_oxygens_on_Hf": 0.67}}, "Si_O_Si_bridges": 46, "oxygens_on_one_Si": 5, "O_O_bonds": 0}, "structure_from_the_learned_potentials": {"cell_angstrom": [10.5, 10.5, 30.0], "elements": "Si O Si Si Si O O Si O O Si O O O O O Si O Si O O O O Si O Si Si O O O O Si O O O Si Si Si O O O Si Si Si Si O Si O O O O O O Si O O Si O O O O O O O O O Si O O Si O O Hf Hf O O O O Hf O Hf O O O O O O O Hf O O O O Hf Hf O O O Hf Hf O O Hf Hf O O O Hf O O O O O O O Hf Hf O Hf O O O O O O O O Hf O Hf O Hf Hf O O Hf O Hf O Hf O Hf Hf O O O Na O O O W W W O O O O O O O O Na W W W O O O O O O", "tags": "000101000001100001110101011000110100001110110110101011000011010011101011212221211122111211212222122122212211221122212211112211121211211221221111111111111111111111111111111", "positions_angstrom": [[4.517, 4.554, 6.137], [3.075, 4.313, 6.831], [4.161, 9.939, 6.154], [6.756, 7.526, 12.119], [8.043, 7.101, 6.22], [4.384, 0.712, 10.147], [4.951, 3.144, 5.481], [3.866, 0.668, 8.635], [1.1, 3.578, 8.497], [8.564, 9.489, 8.586], [5.426, 1.963, 6.498], [7.087, 0.256, 10.381], [9.721, 2.756, 12.54], [9.339, 2.092, 8.226], [1.422, 2.11, 6.39], [8.844, 5.83, 5.624], [1.598, 0.598, 6.971], [6.487, 8.663, 13.226], [5.793, 1.056, 11.014], [7.339, 8.181, 10.737], [9.036, 8.365, 6.282], [3.328, 5.378, 10.798], [6.899, 2.22, 7.063], [9.169, 6.53, 13.445], [2.257, 0.732, 8.449], [4.414, 6.596, 10.682], [8.118, 9.521, 10.151], [7.51, 6.721, 7.718], [4.508, 1.939, 7.852], [8.569, 0.456, 6.329], [1.446, 9.189, 12.054], [10.342, 9.321, 12.305], [5.689, 4.797, 7.244], [2.333, 6.78, 12.733], [2.621, 10.382, 5.935], [6.006, 6.187, 8.017], [9.541, 4.578, 6.339], [8.461, 1.982, 6.844], [3.536, 7.982, 10.781], [5.457, 6.188, 9.518], [9.534, 9.606, 10.93], [9.264, 9.726, 7.119], [1.965, 5.535, 11.733], [2.784, 8.291, 12.247], [1.624, 3.633, 6.944], [8.908, 6.615, 15.085], [9.587, 1.619, 13.644], [5.227, 0.574, 5.683], [5.396, 6.668, 11.952], [0.638, 4.596, 6.08], [0.526, 5.676, 11.043], [5.017, 7.252, 7.296], [9.99, 0.132, 13.192], [5.275, 9.724, 13.528], [9.304, 4.631, 7.973], [4.519, 5.859, 5.146], [5.155, 7.275, 5.669], [0.322, 10.137, 7.163], [7.726, 6.378, 12.718], [5.423, 0.415, 12.461], [6.736, 7.377, 5.285], [6.044, 5.091, 18.738], [4.384, 8.617, 5.248], [4.37, 9.854, 7.794], [9.797, 7.908, 12.91], [9.762, 3.65, 10.413], [10.456, 4.17, 11.861], [8.979, 3.137, 5.822], [3.833, 8.986, 13.271], [10.008, 3.449, 8.858], [5.932, 2.612, 11.119], [9.837, 5.101, 13.149], [3.744, 2.809, 23.333], [2.076, 4.655, 20.739], [8.988, 1.398, 22.848], [3.747, 1.436, 24.808], [1.997, 3.927, 23.031], [3.66, 8.386, 21.145], [0.246, 2.812, 23.329], [7.246, 8.331, 21.192], [5.586, 9.638, 20.697], [0.353, 2.144, 17.552], [5.493, 1.398, 22.847], [3.742, 6.696, 24.779], [7.273, 0.362, 21.106], [7.539, 4.594, 16.654], [5.494, 7.971, 19.386], [2.0, 9.183, 23.019], [5.577, 4.298, 20.663], [1.923, 0.668, 19.177], [7.245, 4.257, 24.852], [0.151, 3.093, 21.249], [3.742, 4.254, 24.854], [0.248, 8.066, 23.3], [5.493, 5.405, 24.417], [8.993, 3.924, 23.037], [8.932, 8.283, 19.387], [3.751, 9.492, 24.838], [8.998, 0.142, 24.425], [0.196, 7.119, 19.494], [5.493, 3.924, 23.042], [0.247, 4.257, 24.846], [7.248, 8.063, 23.304], [3.563, 2.01, 19.354], [0.244, 6.696, 24.771], [5.49, 6.652, 22.825], [5.825, 2.748, 15.944], [8.974, 4.377, 20.769], [5.502, 9.181, 23.022], [1.997, 6.656, 22.821], [0.237, 8.311, 21.206], [7.312, 3.026, 21.192], [7.242, 1.438, 24.809], [0.249, 9.494, 24.838], [0.247, 1.438, 24.799], [9.017, 9.676, 20.867], [3.749, 8.064, 23.301], [7.242, 6.697, 24.78], [6.948, 1.015, 15.802], [3.902, 0.354, 20.675], [1.866, 3.198, 19.424], [9.018, 0.534, 19.338], [8.989, 6.653, 22.822], [7.252, 9.493, 24.843], [7.258, 5.552, 20.897], [8.428, 9.971, 16.219], [0.266, 0.318, 21.059], [1.996, 5.405, 24.41], [1.842, 8.604, 19.307], [7.242, 2.81, 23.335], [10.238, 4.736, 16.478], [7.267, 7.018, 19.481], [8.995, 5.404, 24.412], [6.25, 0.059, 19.014], [0.318, 8.9, 15.032], [5.5, 0.142, 24.426], [2.001, 1.4, 22.846], [0.169, 1.836, 19.625], [8.997, 9.182, 23.02], [2.0, 0.142, 24.424], [3.744, 3.206, 21.172], [2.05, 9.885, 20.889], [3.53, 7.33, 19.374], [4.835, 5.421, 16.13], [1.623, 3.987, 12.262], [9.024, 5.719, 18.836], [7.389, 3.688, 12.329], [0.6, 9.979, 17.46], [10.22, 7.358, 17.308], [3.976, 0.7, 17.786], [2.675, 9.983, 17.46], [7.316, 1.546, 19.488], [5.476, 4.168, 17.073], [7.481, 7.159, 17.358], [3.96, 5.615, 20.516], [8.114, 1.656, 14.339], [3.553, 8.399, 17.529], [5.634, 2.5, 19.584], [0.166, 5.573, 20.834], [2.535, 10.256, 15.792], [0.177, 2.067, 14.792], [3.746, 3.137, 10.867], [8.674, 5.932, 16.834], [0.631, 3.184, 16.16], [9.96, 9.033, 16.484], [4.056, 3.512, 17.954], [7.426, 1.738, 17.675], [2.28, 3.54, 15.972], [1.936, 6.043, 19.145], [5.584, 10.338, 14.992], [8.91, 2.988, 19.343]]}, "structure_after_r2SCAN": {"cell_angstrom": [10.5, 10.5, 30.0], "elements": "Si O Si Si Si O O Si O O Si O O O O O Si O Si O O O O Si O Si Si O O O O Si O O O Si Si Si O O O Si Si Si Si O Si O O O O O O Si O O Si O O O O O O O O O Si O O Si O O Hf Hf O O O O Hf O Hf O O O O O O O Hf O O O O Hf Hf O O O Hf Hf O O Hf Hf O O O Hf O O O O O O O Hf Hf O Hf O O O O O O O O Hf O Hf O Hf Hf O O Hf O Hf O Hf O Hf Hf O O O Na O O O W W W O O O O O O O O Na W W W O O O O O O", "tags": "000101000001100001110101011000110100001110110110101011000011010011101011212221211122111211212222122122212211221122212211112211121211211221221111111111111111111111111111111", "positions_angstrom": [[4.517, 4.554, 6.137], [3.075, 4.313, 6.831], [4.161, 9.939, 6.154], [6.965, 7.427, 12.126], [8.043, 7.101, 6.22], [4.445, 0.64, 10.133], [4.951, 3.144, 5.481], [3.866, 0.668, 8.635], [1.1, 3.578, 8.497], [8.564, 9.489, 8.586], [5.426, 1.963, 6.498], [7.147, 0.057, 10.498], [10.1, 2.513, 12.422], [9.339, 2.092, 8.226], [1.422, 2.11, 6.39], [8.844, 5.83, 5.624], [1.598, 0.598, 6.971], [6.666, 8.665, 13.09], [5.856, 0.932, 11.013], [7.55, 7.986, 10.708], [9.036, 8.365, 6.282], [3.595, 5.176, 10.946], [6.899, 2.22, 7.063], [9.443, 6.389, 13.403], [2.257, 0.732, 8.449], [4.628, 6.427, 10.774], [8.228, 9.392, 10.167], [7.51, 6.721, 7.718], [4.508, 1.939, 7.852], [8.569, 0.456, 6.329], [1.683, 9.046, 11.948], [10.582, 9.157, 12.214], [5.689, 4.797, 7.244], [2.503, 6.649, 12.788], [2.621, 10.382, 5.935], [6.006, 6.187, 8.017], [9.541, 4.578, 6.339], [8.461, 1.982, 6.844], [3.764, 7.809, 10.853], [5.585, 6.114, 9.539], [9.678, 9.478, 10.905], [9.264, 9.726, 7.119], [2.202, 5.382, 11.793], [2.992, 8.148, 12.285], [1.624, 3.633, 6.944], [9.453, 6.421, 15.053], [9.952, 1.435, 13.581], [5.227, 0.574, 5.683], [5.654, 6.488, 12.006], [0.638, 4.596, 6.08], [0.818, 5.475, 10.994], [5.017, 7.252, 7.296], [10.312, -0.068, 13.167], [5.444, 9.652, 13.524], [9.304, 4.631, 7.973], [4.519, 5.859, 5.146], [5.155, 7.275, 5.669], [0.322, 10.137, 7.163], [7.933, 6.377, 12.867], [5.39, 0.371, 12.477], [6.736, 7.377, 5.285], [6.688, 4.922, 18.68], [4.384, 8.617, 5.248], [4.37, 9.854, 7.794], [10.116, 7.728, 12.834], [9.768, 3.651, 10.426], [10.68, 4.017, 11.815], [8.979, 3.137, 5.822], [4.023, 8.834, 13.335], [10.008, 3.449, 8.858], [6.071, 2.479, 11.113], [9.933, 4.911, 13.011], [4.431, 2.544, 23.237], [2.768, 4.439, 20.664], [9.674, 1.133, 22.752], [4.433, 1.171, 24.712], [2.684, 3.661, 22.935], [4.329, 8.146, 21.051], [0.932, 2.547, 23.233], [7.928, 8.092, 21.107], [6.251, 9.409, 20.626], [1.094, 1.931, 17.446], [6.18, 1.133, 22.751], [4.429, 6.431, 24.683], [7.932, 0.119, 21.029], [8.172, 4.374, 16.612], [6.172, 7.758, 19.307], [2.686, 8.918, 22.923], [6.244, 4.086, 20.582], [2.596, 0.445, 19.09], [7.932, 3.992, 24.756], [0.815, 2.84, 21.163], [4.428, 3.989, 24.758], [0.935, 7.801, 23.204], [6.18, 5.139, 24.321], [9.68, 3.658, 22.941], [9.611, 8.074, 19.305], [4.438, 9.227, 24.742], [9.685, -0.123, 24.329], [0.875, 6.887, 19.397], [6.18, 3.659, 22.946], [0.934, 3.992, 24.75], [7.934, 7.798, 23.208], [4.236, 1.811, 19.241], [0.931, 6.431, 24.675], [6.177, 6.386, 22.729], [6.377, 2.536, 15.943], [9.662, 4.137, 20.68], [6.189, 8.916, 22.926], [2.684, 6.391, 22.725], [0.929, 8.072, 21.111], [8.005, 2.758, 21.079], [7.929, 1.173, 24.713], [0.936, 9.229, 24.742], [0.934, 1.172, 24.703], [9.693, 9.454, 20.79], [4.436, 7.799, 23.205], [7.929, 6.432, 24.684], [7.411, 0.76, 15.777], [4.578, 0.123, 20.57], [2.528, 2.972, 19.368], [9.666, 0.325, 19.268], [9.676, 6.388, 22.726], [7.938, 9.228, 24.747], [7.942, 5.305, 20.831], [8.942, 9.756, 16.22], [0.944, 0.085, 20.952], [2.683, 5.139, 24.314], [2.521, 8.398, 19.202], [7.929, 2.545, 23.239], [10.896, 4.514, 16.381], [7.938, 6.79, 19.42], [9.681, 5.139, 24.316], [6.89, -0.143, 18.934], [0.786, 8.744, 14.978], [6.187, -0.123, 24.33], [2.688, 1.135, 22.75], [0.838, 1.615, 19.523], [9.684, 8.916, 22.924], [2.687, -0.123, 24.328], [4.423, 2.983, 21.086], [2.729, 9.655, 20.813], [4.216, 7.117, 19.261], [5.497, 5.234, 16.047], [1.824, 3.868, 12.375], [9.686, 5.488, 18.776], [7.755, 3.584, 11.882], [1.156, 9.748, 17.446], [10.863, 7.124, 17.224], [4.594, 0.518, 17.656], [3.271, 9.787, 17.406], [7.978, 1.322, 19.399], [6.1, 3.99, 17.026], [8.146, 6.948, 17.312], [4.637, 5.401, 20.44], [8.501, 1.443, 14.306], [4.208, 8.232, 17.435], [6.297, 2.32, 19.473], [0.853, 5.337, 20.734], [3.038, 10.07, 15.752], [0.566, 1.898, 14.707], [3.873, 2.888, 11.532], [9.321, 5.7, 16.788], [1.252, 2.951, 16.022], [10.492, 8.828, 16.466], [4.646, 3.394, 17.912], [8.057, 1.546, 17.602], [2.895, 3.244, 15.694], [2.623, 5.833, 19.067], [5.933, 10.216, 14.964], [9.608, 2.783, 19.229]]}, "run_times": ["melt and quench of 2 cells with the learned potential PET-MAD, 64 runs (171 atoms): 2,325 to 6,696 s each on 4 vCPUs (AMD EPYC, Intel Xeon).", "r²SCAN relaxation, 127 runs (171 atoms): 141 to 1,203 s each on 16 vCPUs (AMD EPYC, Intel Xeon).", "HSE06 single point, 4 runs (171 atoms): 728 to 1,085 s each on 16 vCPUs (AMD EPYC, Intel Xeon)."]}